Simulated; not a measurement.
{"material": "amorphous La₀.₇Ta₀.₃O₁.₈ on InP", "family": "amorphous insulators on silicon, germanium and other cubic channels", "design": {"channel": "InP", "host": "La", "guest": "Ta", "share": 0.3, "nitrogen": 0}, "what": "one periodic stack of amorphous La₀.₇Ta₀.₃O₁.₈ and InP(001), with two interfaces", "formula": "In48La32Ta14O95P40", "method": "A stack is periodic, with two abrupt interfaces on InP(001), and has no native oxide, interlayer, hydrogen or fixed charge. Both of the channel's faces end in In. The insulator has just enough extra anions to take the electrons of the faces' cut bonds. The insulator was melted and quenched between the faces by the learned potential PET-MAD, with every mass set to 25 u, under restraints that keep the channel whole, its back bonds free of anions, the anions apart and the film unpolarised. Then r²SCAN relaxed it for up to about eight steps at one k-point, with the channel's inner planes held, and lined up the two sides by the potentials at their atoms. The insulator's edges are medians over 6 cells of the glass alone, which PET-MAD quenched and r²SCAN relaxed. They are from PBE0 with 1/ε∞ of exact exchange, in one snapshot of PET-MAD's zero-point and 300 K vibrations. The channel's edges are HSE06's at r²SCAN's lattice, with the valence edge raised as spin–orbit coupling raises r²SCAN's. The code is our DFT code, but for the channel's lattice and spin–orbit shift and the glass's ε∞, which are VASP's.", "check_against_measurements": {"summary": "This method failed its check, against internal photoemission from one group on 12 channels and photoemission from seven groups on silicon. Between channels, a change in the insulator's conduction edge over the channel's valence edge was 0.68 eV off (root mean square), where 0.5 was allowed and predicting no change gives 0.70. A change of insulator was 0.69 eV off for electrons, against 0.64, and 0.87 for holes, against 0.92. Without silica, both were about twice as far off as predicting no change. Against internal photoemission, the conduction edges of insulators other than silica lay 0.5 eV too low on silicon, on average, and 0.5 eV too high on germanium. Barriers for holes were 0.7 eV too high on average, and Al₂O₃'s and HfO₂'s on silicon 0.9 to 2.3 eV too high. Nine of the alloy channels weren't compared, SiGe among them. The channel's gap, which the barrier for electrons subtracts, is unchecked, as are the density, the permittivity and the bonds.", "properties": {}}, "caveats": ["The potential feels no long-range field, and it sets where the ions near the interface end up, and so the interface's dipole. Melting eight pairs again in r²SCAN moved their mean barriers by up to 0.7 eV, and the standard errors leave that out.", "A stack has a gap if r²SCAN gives it over 0.3 eV at its one k-point. The others are averaged in, and the mean is unsound if they are the majority.", "By our own rule, a cell is partly crystallised if its cations' strongest Bragg peak is over half a perfect crystal's. Glassy ones have 0.15 to 0.4 of it, and some lie between.", "The hybrid's gaps of these glasses can miss those of real films by about 2 eV either way. Silica's is 9.9 eV against a measured 8.9 (Afanas'ev and Stesmans, 2000)."], "this_stack": {"electron_barrier_ev": 2.559, "hole_barrier_ev": 1.782, "r2scan_gap_at_one_k_point_ev": 1.807}, "mean_of_all_stacks": {"electron_barrier_ev": 2.581, "hole_barrier_ev": 1.76, "percent_with_a_gap": 100.0}, "partly_crystallised": false, "strongest_bragg_peak_of_the_cations": 0.287, "mean_atom_of_the_channel_faces": {"bonds_to_insulator_anions": 2.25, "bonds_to_insulator_cations": 0.125, "bonds_along_the_face": 0.0, "share_with_under_four_bonds": 0.0}, "largest_force_left_ev_angstrom": 0.085, "quench_ps": 13.8, "structure_from_learned_potential": {"lattice_angstrom": [[11.81, 0.0, 0.0], [0.0, 11.81, 0.0], [0.0, 0.0, 33.097]], "sites_fractional": [["In", 0.0214, 0.0049, 0.4459], ["In", 0.2214, 0.239, 0.4398], ["In", 0.0081, 0.5096, 0.4544], ["In", 0.2282, 0.7331, 0.4431], ["In", 0.4664, 0.9456, 0.4483], ["In", 0.7799, 0.2688, 0.4416], ["In", 0.5172, 0.5061, 0.4412], ["In", 0.7292, 0.737, 0.4518], ["P", 0.1163, 0.3842, 0.4003], ["P", 0.3748, 0.1167, 0.4071], ["P", 0.1258, 0.8719, 0.3994], ["P", 0.3704, 0.6163, 0.4009], ["P", 0.6319, 0.3723, 0.4005], ["P", 0.8856, 0.1208, 0.4019], ["P", 0.6229, 0.8684, 0.4027], ["P", 0.8754, 0.629, 0.4083], ["In", 0.0002, 0.2509, 0.3559], ["In", 0.2523, 0.001, 0.3567], ["In", 0.9947, 0.7481, 0.3574], ["In", 0.2481, 0.4964, 0.3555], ["In", 0.4977, 0.2435, 0.3586], ["In", 0.7485, 0.9997, 0.3588], ["In", 0.497, 0.745, 0.3571], ["In", 0.7554, 0.5059, 0.3575], ["P", 0.125, 0.125, 0.3122], ["P", 0.375, 0.375, 0.3122], ["P", 0.125, 0.625, 0.3122], ["P", 0.375, 0.875, 0.3122], ["P", 0.625, 0.125, 0.3122], ["P", 0.875, 0.375, 0.3122], ["P", 0.625, 0.625, 0.3122], ["P", 0.875, 0.875, 0.3122], ["In", 0.0, 0.0, 0.2676], ["In", 0.25, 0.25, 0.2676], ["In", 0.0, 0.5, 0.2676], ["In", 0.25, 0.75, 0.2676], ["In", 0.5, 0.0, 0.2676], ["In", 0.75, 0.25, 0.2676], ["In", 0.5, 0.5, 0.2676], ["In", 0.75, 0.75, 0.2676], ["P", 0.125, 0.375, 0.223], ["P", 0.375, 0.125, 0.223], ["P", 0.125, 0.875, 0.223], ["P", 0.375, 0.625, 0.223], ["P", 0.625, 0.375, 0.223], ["P", 0.875, 0.125, 0.223], ["P", 0.625, 0.875, 0.223], ["P", 0.875, 0.625, 0.223], ["In", 0.0, 0.25, 0.1784], ["In", 0.25, 0.0, 0.1784], ["In", 0.0, 0.75, 0.1784], ["In", 0.25, 0.5, 0.1784], ["In", 0.5, 0.25, 0.1784], ["In", 0.75, 0.0, 0.1784], ["In", 0.5, 0.75, 0.1784], ["In", 0.75, 0.5, 0.1784], ["P", 0.125, 0.125, 0.1338], ["P", 0.375, 0.375, 0.1338], ["P", 0.125, 0.625, 0.1338], ["P", 0.375, 0.875, 0.1338], ["P", 0.625, 0.125, 0.1338], ["P", 0.875, 0.375, 0.1338], ["P", 0.625, 0.625, 0.1338], ["P", 0.875, 0.875, 0.1338], ["In", 0.0029, 0.9987, 0.0885], ["In", 0.2549, 0.2432, 0.0897], ["In", 0.9957, 0.5032, 0.091], ["In", 0.2612, 0.7416, 0.0889], ["In", 0.5009, 0.9984, 0.0881], ["In", 0.7499, 0.2506, 0.0891], ["In", 0.5042, 0.4956, 0.0881], ["In", 0.7498, 0.7535, 0.0882], ["P", 0.121, 0.3713, 0.0501], ["P", 0.3774, 0.1226, 0.0409], ["P", 0.1315, 0.8671, 0.0443], ["P", 0.3931, 0.6269, 0.041], ["P", 0.6222, 0.3655, 0.0429], ["P", 0.8786, 0.1272, 0.0442], ["P", 0.6283, 0.8757, 0.0401], ["P", 0.8757, 0.6269, 0.043], ["In", 0.9828, 0.2757, 0.0027], ["In", 0.2738, 0.9692, 0.0001], ["In", 0.0346, 0.7144, 0.0023], ["In", 0.251, 0.4959, 0.0103], ["In", 0.5196, 0.2224, 0.9923], ["In", 0.7394, 0.0185, 0.9986], ["In", 0.5349, 0.7435, 0.9864], ["In", 0.7493, 0.4951, 0.001], ["La", 0.6286, 0.8452, 0.7426], ["O", 0.7297, 0.9162, 0.6746], ["O", 0.1352, 0.5877, 0.9747], ["O", 0.3265, 0.881, 0.612], ["O", 0.3, 0.1829, 0.6561], ["La", 0.1146, 0.6184, 0.5543], ["O", 0.2414, 0.1404, 0.8288], ["O", 0.7135, 0.0653, 0.8708], ["La", 0.3622, 0.5032, 0.7315], ["O", 0.4676, 0.4066, 0.8719], ["La", 0.1433, 0.032, 0.6791], ["O", 0.6317, 0.5999, 0.9685], ["La", 0.6146, 0.5225, 0.9013], ["O", 0.7665, 0.6654, 0.8955], ["O", 0.4856, 0.3423, 0.9469], ["O", 0.7506, 0.4769, 0.7985], ["O", 0.0299, 0.9324, 0.7877], ["O", 0.2154, 0.4425, 0.8777], ["O", 0.5146, 0.1802, 0.5304], ["O", 0.9055, 0.3688, 0.469], ["La", 0.8846, 0.3451, 0.5385], ["Ta", 0.425, 0.9473, 0.9245], ["La", 0.1215, 0.539, 0.8178], ["La", 0.6094, 0.2613, 0.7641], ["O", 0.4724, 0.3206, 0.6035], ["O", 0.139, 0.6165, 0.4794], ["O", 0.7977, 0.2025, 0.7852], ["O", 0.0855, 0.1961, 0.7266], ["O", 0.7202, 0.255, 0.5065], ["O", 0.7365, 0.6808, 0.7639], ["O", 0.5697, 0.8664, 0.9337], ["O", 0.7902, 0.946, 0.7601], ["O", 0.1453, 0.1061, 0.4744], ["O", 0.753, 0.7566, 0.5194], ["O", 0.8979, 0.1629, 0.6492], ["Ta", 0.6406, 0.1099, 0.5061], ["O", 0.4684, 0.085, 0.9491], ["O", 0.1789, 0.7084, 0.8575], ["La", 0.8639, 0.3416, 0.8316], ["O", 0.7323, 0.4953, 0.5464], ["Ta", 0.1624, 0.1873, 0.5298], ["O", 0.5382, 0.7629, 0.5671], ["O", 0.0133, 0.7151, 0.8038], ["O", 0.7817, 0.4517, 0.6579], ["O", 0.9743, 0.3782, 0.6034], ["O", 0.819, 0.8506, 0.8473], ["La", 0.8725, 0.0293, 0.8229], ["O", 0.6435, 0.4715, 0.7265], ["O", 0.9398, 0.5437, 0.5262], ["O", 0.3043, 0.0467, 0.7225], ["O", 0.7047, 0.2238, 0.6924], ["La", 0.3358, 0.3237, 0.8253], ["O", 0.2625, 0.0477, 0.5447], ["O", 0.5895, 0.7341, 0.6641], ["O", 0.8333, 0.7075, 0.683], ["O", 0.4646, 0.0145, 0.8731], ["O", 0.3597, 0.8214, 0.4739], ["Ta", 0.6079, 0.5564, 0.7791], ["O", 0.5631, 0.9974, 0.5869], ["O", 0.3327, 0.6085, 0.5715], ["O", 0.9464, 0.7236, 0.5698], ["O", 0.3873, 0.811, 0.888], ["La", 0.5705, 0.3751, 0.5445], ["O", 0.1039, 0.815, 0.6786], ["O", 0.1886, 0.3142, 0.4979], ["O", 0.3236, 0.249, 0.8948], ["O", 0.4239, 0.4999, 0.6572], ["O", 0.5036, 0.661, 0.7557], ["Ta", 0.8739, 0.3237, 0.6408], ["La", 0.409, 0.135, 0.5933], ["La", 0.2794, 0.387, 0.6285], ["O", 0.7534, 0.8773, 0.5968], ["La", 0.3919, 0.7193, 0.8226], ["O", 0.9487, 0.353, 0.6953], ["O", 0.9913, 0.4154, 0.7712], ["O", 0.9539, 0.1793, 0.8633], ["La", 0.7087, 0.083, 0.6361], ["Ta", 0.1077, 0.8391, 0.8261], ["O", 0.3771, 0.836, 0.9728], ["Ta", 0.3535, 0.4043, 0.918], ["Ta", 0.1389, 0.6636, 0.6791], ["O", 0.7482, 0.0209, 0.5368], ["O", 0.0128, 0.1768, 0.5431], ["O", 0.2399, 0.2523, 0.5752], ["O", 0.7204, 0.3319, 0.8861], ["Ta", 0.6302, 0.8878, 0.5562], ["O", 0.7473, 0.2815, 0.6047], ["O", 0.4639, 0.4716, 0.4999], ["O", 0.6762, 0.1643, 0.9693], ["La", 0.4329, 0.67, 0.5151], ["La", 0.0553, 0.4416, 0.9264], ["O", 0.5637, 0.945, 0.5054], ["O", 0.095, 0.9764, 0.6041], ["La", 0.8294, 0.1828, 0.9222], ["La", 0.5968, 0.3821, 0.6616], ["La", 0.5458, 0.2016, 0.8883], ["O", 0.966, 0.4948, 0.8631], ["O", 0.9777, 0.9903, 0.704], ["La", 0.8421, 0.5225, 0.7205], ["O", 0.0455, 0.7726, 0.9438], ["O", 0.161, 0.8077, 0.5439], ["La", 0.2449, 0.7208, 0.9251], ["La", 0.9406, 0.8269, 0.735], ["O", 0.2908, 0.5861, 0.7899], ["O", 0.6362, 0.1072, 0.4516], ["Ta", 0.4167, 0.1426, 0.6988], ["O", 0.7488, 0.6565, 0.6032], ["O", 0.1461, 0.5979, 0.6275], ["O", 0.5178, 0.0885, 0.7414], ["O", 0.59, 0.6469, 0.4693], ["La", 0.1597, 0.125, 0.8899], ["O", 0.5234, 0.8756, 0.8016], ["O", 0.8792, 0.3997, 0.9712], ["O", 0.0535, 0.9261, 0.8699], ["O", 0.5927, 0.624, 0.8336], ["O", 0.2552, 0.8698, 0.8068], ["La", 0.8869, 0.8306, 0.9156], ["La", 0.6272, 0.8861, 0.8636], ["O", 0.4982, 0.4367, 0.7849], ["Ta", 0.0935, 0.3514, 0.7311], ["O", 0.2909, 0.6663, 0.6936], ["La", 0.4108, 0.6848, 0.6298], ["La", 0.8749, 0.142, 0.7223], ["O", 0.3844, 0.5648, 0.9243], ["La", 0.3808, 0.0313, 0.798], ["O", 0.9515, 0.9162, 0.4909], ["O", 0.1882, 0.4227, 0.6912], ["O", 0.259, 0.9847, 0.9351], ["O", 0.4495, 0.2961, 0.7122], ["Ta", 0.8163, 0.6363, 0.5517], ["Ta", 0.7325, 0.7708, 0.6466], ["La", 0.8293, 0.6515, 0.8324], ["O", 0.2146, 0.376, 0.7691], ["O", 0.0315, 0.2425, 0.942], ["O", 0.242, 0.3884, 0.9599], ["O", 0.4904, 0.2016, 0.8171], ["O", 0.0357, 0.6116, 0.7178], ["O", 0.8437, 0.9898, 0.9493], ["La", 0.93, 0.9226, 0.5533], ["O", 0.5121, 0.1008, 0.6558], ["Ta", 0.2162, 0.9214, 0.5758]]}, "structure_after_r2scan": {"lattice_angstrom": [[11.81, 0.0, 0.0], [0.0, 11.81, 0.0], [0.0, 0.0, 33.097]], "sites_fractional": [["In", 0.0248, 0.01, 0.4478], ["In", 0.2193, 0.25, 0.4409], ["In", 0.0015, 0.5166, 0.4545], ["In", 0.2257, 0.7382, 0.4413], ["In", 0.4603, 0.9515, 0.4477], ["In", 0.7707, 0.2716, 0.441], ["In", 0.5098, 0.5126, 0.4411], ["In", 0.7157, 0.7415, 0.4513], ["P", 0.1122, 0.3902, 0.4002], ["P", 0.3707, 0.1225, 0.4074], ["P", 0.1212, 0.8771, 0.3987], ["P", 0.3662, 0.6203, 0.3992], ["P", 0.6271, 0.379, 0.4001], ["P", 0.8836, 0.1221, 0.4038], ["P", 0.6183, 0.8759, 0.4024], ["P", 0.8686, 0.6351, 0.4086], ["In", 0.9996, 0.2504, 0.3569], ["In", 0.2526, 0.0029, 0.3569], ["In", 0.9932, 0.7479, 0.3575], ["In", 0.2473, 0.4958, 0.355], ["In", 0.4976, 0.2442, 0.359], ["In", 0.7499, 0.0017, 0.359], ["In", 0.4978, 0.7468, 0.3571], ["In", 0.7556, 0.5073, 0.3578], ["P", 0.125, 0.125, 0.3122], ["P", 0.375, 0.375, 0.3122], ["P", 0.125, 0.625, 0.3122], ["P", 0.375, 0.875, 0.3122], ["P", 0.625, 0.125, 0.3122], ["P", 0.875, 0.375, 0.3122], ["P", 0.625, 0.625, 0.3122], ["P", 0.875, 0.875, 0.3122], ["In", 0.0, 0.0, 0.2676], ["In", 0.25, 0.25, 0.2676], ["In", 0.0, 0.5, 0.2676], ["In", 0.25, 0.75, 0.2676], ["In", 0.5, 0.0, 0.2676], ["In", 0.75, 0.25, 0.2676], ["In", 0.5, 0.5, 0.2676], ["In", 0.75, 0.75, 0.2676], ["P", 0.125, 0.375, 0.223], ["P", 0.375, 0.125, 0.223], ["P", 0.125, 0.875, 0.223], ["P", 0.375, 0.625, 0.223], ["P", 0.625, 0.375, 0.223], ["P", 0.875, 0.125, 0.223], ["P", 0.625, 0.875, 0.223], ["P", 0.875, 0.625, 0.223], ["In", 0.0, 0.25, 0.1784], ["In", 0.25, 0.0, 0.1784], ["In", 0.0, 0.75, 0.1784], ["In", 0.25, 0.5, 0.1784], ["In", 0.5, 0.25, 0.1784], ["In", 0.75, 0.0, 0.1784], ["In", 0.5, 0.75, 0.1784], ["In", 0.75, 0.5, 0.1784], ["P", 0.125, 0.125, 0.1338], ["P", 0.375, 0.375, 0.1338], ["P", 0.125, 0.625, 0.1338], ["P", 0.375, 0.875, 0.1338], ["P", 0.625, 0.125, 0.1338], ["P", 0.875, 0.375, 0.1338], ["P", 0.625, 0.625, 0.1338], ["P", 0.875, 0.875, 0.1338], ["In", 0.0005, 0.0006, 0.0883], ["In", 0.2537, 0.2441, 0.0894], ["In", 0.9959, 0.5028, 0.0906], ["In", 0.2602, 0.7428, 0.0881], ["In", 0.4996, 0.9991, 0.0873], ["In", 0.7493, 0.251, 0.0884], ["In", 0.5024, 0.4972, 0.0875], ["In", 0.7476, 0.7555, 0.088], ["P", 0.1196, 0.3709, 0.0496], ["P", 0.3744, 0.1235, 0.0408], ["P", 0.1278, 0.8684, 0.0449], ["P", 0.3908, 0.6276, 0.0403], ["P", 0.6194, 0.3658, 0.043], ["P", 0.8767, 0.1274, 0.0435], ["P", 0.6241, 0.8745, 0.0396], ["P", 0.873, 0.6273, 0.0439], ["In", 0.9791, 0.2786, 0.0019], ["In", 0.2678, 0.9711, 0.0], ["In", 0.0315, 0.7151, 0.0032], ["In", 0.2482, 0.4964, 0.0087], ["In", 0.5148, 0.2251, 0.9915], ["In", 0.7325, 0.0206, 0.9983], ["In", 0.5275, 0.7439, 0.985], ["In", 0.7454, 0.4974, 0.0017], ["La", 0.6231, 0.8466, 0.7431], ["O", 0.7158, 0.9222, 0.6738], ["O", 0.129, 0.5885, 0.9752], ["O", 0.3184, 0.9166, 0.6166], ["O", 0.2935, 0.1619, 0.6559], ["La", 0.0985, 0.6341, 0.5517], ["O", 0.2359, 0.1493, 0.8269], ["O", 0.7073, 0.0699, 0.8705], ["La", 0.3595, 0.5156, 0.731], ["O", 0.4625, 0.4122, 0.8719], ["La", 0.1516, 0.0234, 0.679], ["O", 0.6274, 0.5994, 0.9688], ["La", 0.6162, 0.5191, 0.9014], ["O", 0.769, 0.6622, 0.8966], ["O", 0.4791, 0.3459, 0.9467], ["O", 0.7402, 0.4739, 0.8003], ["O", 0.0253, 0.938, 0.7871], ["O", 0.2114, 0.4475, 0.8771], ["O", 0.5025, 0.1936, 0.5295], ["O", 0.8996, 0.3732, 0.4666], ["La", 0.8743, 0.3561, 0.5358], ["Ta", 0.4175, 0.9511, 0.9248], ["La", 0.1158, 0.5466, 0.816], ["La", 0.6088, 0.2639, 0.7632], ["O", 0.458, 0.3376, 0.6018], ["O", 0.136, 0.6239, 0.4784], ["O", 0.7966, 0.2025, 0.783], ["O", 0.0935, 0.2222, 0.7192], ["O", 0.7105, 0.266, 0.5059], ["O", 0.7298, 0.6753, 0.7638], ["O", 0.5623, 0.8689, 0.9352], ["O", 0.7846, 0.933, 0.7617], ["O", 0.1455, 0.1168, 0.4742], ["O", 0.7411, 0.7702, 0.5175], ["O", 0.8853, 0.1797, 0.6448], ["Ta", 0.6269, 0.123, 0.505], ["O", 0.464, 0.0879, 0.9499], ["O", 0.1707, 0.7128, 0.8578], ["La", 0.8632, 0.3421, 0.8297], ["O", 0.7234, 0.5113, 0.5418], ["Ta", 0.1541, 0.1958, 0.5306], ["O", 0.5222, 0.7786, 0.5663], ["O", 0.0073, 0.7208, 0.803], ["O", 0.7645, 0.4635, 0.6573], ["O", 0.9542, 0.4008, 0.5993], ["O", 0.8123, 0.8516, 0.8485], ["La", 0.8652, 0.029, 0.8212], ["O", 0.6324, 0.4697, 0.728], ["O", 0.9322, 0.5556, 0.522], ["O", 0.3013, 0.0498, 0.7252], ["O", 0.7078, 0.2366, 0.6946], ["La", 0.3313, 0.33, 0.8234], ["O", 0.2534, 0.0562, 0.5447], ["O", 0.5824, 0.7368, 0.6626], ["O", 0.8243, 0.7172, 0.6825], ["O", 0.4568, 0.0186, 0.8736], ["O", 0.3578, 0.824, 0.4715], ["Ta", 0.6008, 0.5577, 0.7806], ["O", 0.5517, 0.0094, 0.5879], ["O", 0.3528, 0.5813, 0.5774], ["O", 0.9411, 0.7405, 0.5645], ["O", 0.3814, 0.8153, 0.8887], ["La", 0.5598, 0.3878, 0.5444], ["O", 0.0974, 0.8119, 0.6801], ["O", 0.1813, 0.3236, 0.4987], ["O", 0.3195, 0.2532, 0.8935], ["O", 0.4244, 0.5149, 0.6585], ["O", 0.4987, 0.6649, 0.7567], ["Ta", 0.8591, 0.3414, 0.6378], ["La", 0.3969, 0.1476, 0.5947], ["La", 0.2817, 0.4284, 0.6188], ["O", 0.7418, 0.8878, 0.5959], ["La", 0.3875, 0.7248, 0.8231], ["O", 0.9435, 0.3695, 0.6899], ["O", 0.9805, 0.4179, 0.7676], ["O", 0.9491, 0.1806, 0.8621], ["La", 0.7018, 0.0941, 0.6378], ["Ta", 0.1029, 0.8438, 0.8257], ["O", 0.3695, 0.8387, 0.9736], ["Ta", 0.3469, 0.4087, 0.917], ["Ta", 0.1343, 0.6596, 0.6784], ["O", 0.7351, 0.035, 0.536], ["O", 0.003, 0.1844, 0.5427], ["O", 0.2261, 0.2628, 0.5762], ["O", 0.7174, 0.3336, 0.8867], ["Ta", 0.6174, 0.9023, 0.5562], ["O", 0.7286, 0.2977, 0.6034], ["O", 0.4513, 0.4778, 0.4986], ["O", 0.6737, 0.169, 0.9706], ["La", 0.4168, 0.6738, 0.5168], ["La", 0.0488, 0.4455, 0.9253], ["O", 0.5511, 0.9603, 0.505], ["O", 0.0848, 0.9527, 0.5985], ["La", 0.8235, 0.1842, 0.921], ["La", 0.5833, 0.3817, 0.662], ["La", 0.5374, 0.2052, 0.8876], ["O", 0.963, 0.4953, 0.8615], ["O", 0.9775, 0.0049, 0.7031], ["La", 0.8291, 0.5288, 0.7199], ["O", 0.0426, 0.7763, 0.9453], ["O", 0.2272, 0.7857, 0.5465], ["La", 0.2385, 0.7237, 0.9249], ["La", 0.9393, 0.8336, 0.7336], ["O", 0.2824, 0.6009, 0.7888], ["O", 0.6281, 0.1221, 0.4502], ["Ta", 0.4099, 0.1501, 0.6991], ["O", 0.7494, 0.6686, 0.6009], ["O", 0.1461, 0.6154, 0.6234], ["O", 0.5178, 0.0888, 0.7379], ["O", 0.5773, 0.654, 0.4698], ["La", 0.1536, 0.1292, 0.8876], ["O", 0.5185, 0.8809, 0.8024], ["O", 0.876, 0.4045, 0.9723], ["O", 0.0491, 0.9297, 0.8696], ["O", 0.589, 0.628, 0.8349], ["O", 0.2508, 0.8762, 0.8076], ["La", 0.8841, 0.8311, 0.916], ["La", 0.6216, 0.891, 0.8647], ["O", 0.4878, 0.4418, 0.7862], ["Ta", 0.0907, 0.3765, 0.7261], ["O", 0.2858, 0.6796, 0.6926], ["La", 0.4061, 0.699, 0.6316], ["La", 0.89, 0.1687, 0.7197], ["O", 0.3751, 0.5683, 0.9264], ["La", 0.3775, 0.0359, 0.797], ["O", 0.9837, 0.9233, 0.4976], ["O", 0.1823, 0.4595, 0.6867], ["O", 0.2531, 0.9884, 0.9354], ["O", 0.4314, 0.3004, 0.7153], ["Ta", 0.8075, 0.6498, 0.5485], ["Ta", 0.7246, 0.7793, 0.6457], ["La", 0.8233, 0.6542, 0.832], ["O", 0.2078, 0.3952, 0.7657], ["O", 0.0242, 0.2465, 0.9412], ["O", 0.2359, 0.388, 0.9591], ["O", 0.4852, 0.2052, 0.8161], ["O", 0.0276, 0.6113, 0.7173], ["O", 0.8344, 0.9887, 0.949], ["La", 0.9164, 0.9471, 0.5555], ["O", 0.5157, 0.1453, 0.6548], ["Ta", 0.2202, 0.9223, 0.5741]]}, "definitions": "The barrier for holes is the channel's valence edge less the insulator's, and that for electrons is the insulator's conduction edge less the channel's. By our own rule, the glass's valence edge passes over one filled level for every 20 anions, which in oxides usually puts it 0.2 to 0.7 eV under the highest, and with nitrogen can put it further. Its conduction edge passes over up to as many empty levels that are spread over fewer than ten atoms.", "run_times": ["r²SCAN and HSE06 on the channel's crystal in our DFT code (8 atoms): 28 s on 16 vCPUs (AMD EPYC).", "melt, quench and vibrations of the glass with PET-MAD, 6 runs (95 atoms): 2,157 to 3,503 s each on 4 vCPUs (AMD EPYC).", "r²SCAN relaxation of the glass in our DFT code, 6 runs (95 atoms): 153 to 1,189 s each on 16 vCPUs (AMD EPYC, Intel Xeon).", "levels of the glass in our DFT code, once with HSE06 and twice with dielectric-dependent PBE0, 6 runs (95 atoms): 379 to 467 s each on 16 vCPUs (AMD EPYC, Intel Xeon).", "melt and quench of the insulator on the channel with PET-MAD, 10 runs (229 atoms): 446 to 1,951 s each on 16 vCPUs (AMD EPYC, Intel Xeon).", "r²SCAN relaxation of the stack in our DFT code, 10 runs (229 atoms): 305 to 992 s each on 16 vCPUs (AMD EPYC, Intel Xeon)."]}